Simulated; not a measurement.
{"formula": "PuF3", "space_group": "P6_3/mmc", "property": "relaxed structure and formation energy", "method": {"name": "r²SCAN", "program": "dft", "known_error": "On compounds of Pa to Cm in our tests, with or without rVV10, it missed over 50 measured formation enthalpies by 0.07 to 0.08 eV per atom and 147 volumes by 2.2% on average."}, "notes": ["The values with spin–orbit coupling rest on a further run, with no atom moved and the spins started along c. All the others leave it out. With Pa to Cm we haven't tested the coupling's effect on the formation energy against measurement, and it can differ much between functionals and between programs.", "The hull is built from a list of measured and predicted phases of these elements, in the same method. Most of those were relaxed by a learned potential and then loosely by DFT, which in a few left the potential's cell as it was.", "In our tests the cohesive energies of Th to Cm missed by up to 1 eV per atom.", "The density takes Pu's mass number as 244.", "A label such as F1 counts that element's sites, in the structure's order.", "A real form can lie above another if it is made at high pressure or temperature. DFT can also misrank two forms, as r²SCAN puts rutile above anatase, and hcp Co above bcc.", "A partly filled 5f shell has several states in r²SCAN, and a calculation can end in one that is up to 0.1 eV per atom above the lowest, with another gap and another ranking of the magnetic orders.", "The moments on plutonium are the spins alone, without the orbital moment, which opposes the spin and is usually as large or larger. The real moments on plutonium, and their order, may be quite different, or they may vanish. With five 5f electrons plutonium's real moment is about 1 μB at most, and with six it is zero, so a larger spin here doesn't mean a larger real moment.", "Plutonium has no stable isotope, so this crystal is radioactive.", "With spin–orbit coupling a gap in r²SCAN is usually too narrow, so it needn't be nearer the real one than the gap without.", "r²SCAN can choose the wrong magnetic order, or give one to a crystal that really has none."], "caution": "Some of these results are doubtful; see the notes after them.", "structure": {"cell": {"a": 4.103, "c": 7.166}, "sites": [["Pu", "2c", "1/3", "2/3", 0.25], ["F", "2b", 0, 0, 0.25], ["F", "4f", "1/3", "2/3", 0.579]], "relaxed_in": "r²SCAN", "before_relaxation": {"source": "a calculated one from the Materials Project", "space_group": "P6_3/mmc", "cell": {"a": 4.095, "c": 7.159}, "sites": [["Pu", "2c", "1/3", "2/3", 0.25], ["F", "2b", 0, 0, 0.25], ["F", "4f", "1/3", "2/3", 0.5793]]}}, "values": {"formation_energy_eV_per_atom": -4.179, "energy_above_hull_meV_per_atom": 15, "cohesive_energy_eV_per_atom": 5.65, "band_gap_eV": 1.07, "gap_is_direct": false, "least_direct_gap_eV": 1.1, "density_g_per_cm3": 9.57, "volume_Å3_per_atom": 13.06, "magnetic_order": "ferromagnetic", "kind_of_order_is_decided_in_this_method": false, "net_moment_μB_per_formula_unit": 5.0, "formation_energy_with_spin_orbit_eV_per_atom": -4.141, "band_gap_with_spin_orbit_eV": 0.83, "dimensions_of_bonding": 3, "is_polar": false, "nearest_neighbours_Å": {"Pu–F": 2.36}, "neighbours": {"Pu": "11 F (2 at 2.36, 3 at 2.37 and 6 at 2.67 Å)", "F1": "3 Pu at 2.37 Å", "F2": "4 Pu (1 at 2.36 and 3 at 2.67 Å)"}, "lowest_mixture_of_other_formulas": [{"formula": "Pu3F8", "space_group": "Pm-3m", "share_of_atoms": 0.688, "formation_energy_eV_per_atom": -3.995, "structure_is_from": "Alexandria"}, {"formula": "PuF4", "space_group": "C2/c", "share_of_atoms": 0.312, "formation_energy_eV_per_atom": -3.897, "structure_is_from": "the Materials Project"}], "energy_above_that_mixture_meV_per_atom": -214}, "measured": ["Measured: density 9.488 g/cm³.", "Measured on PuF3 (P-3c1): formation enthalpy -375 kcal/mol (298 K).", "Measured on PuF3 (P-3c1): formation enthalpy -371 kcal/mol (298 K).", "Measured on PuF3 (hexagonal, P-3c1): formation enthalpy -1552 kJ/mol."], "notes_on_the_results": {"notes": ["A learned potential took the relaxation's first steps, and DFT finished it. Its relaxation looked for no distortion of lower symmetry, except any that an order of spins or orbitals brings. A separate calculation of its harmonic phonons, in the same method, gave an imaginary mode. That may mean that the crystal would distort at 0 K, but in a metal or a magnet it can also be only an error of that calculation. These values are for the structure as given.", "Through its 11 F, Pu shares faces with 6 Pu, and edges with 6 Pu.", "The formation energy is relative to distorted δ-Pu (not its usual form, antiferromagnetic in r²SCAN, unlike the real metal) and F₂ molecules.", "The crystal lies 15 meV per atom above another structure of this formula, one built by analogy with a form of NdF₃, in space group P-3c1. That structure has a formation energy of −4.194 eV per atom and 13.0 Å³ per atom, and is listed with 24 atoms in its primitive cell. On its own mesh of k-points, that structure's gap is 1.0 eV in r²SCAN (a full calculation may find another magnetic order, and a gap that differs by about 1 eV).", "The relaxed crystal is itself among the listed phases, one from the Materials Project, and the Materials Project or the COD lists a sample in its space group.", "The magnetic order is undecided, since the lowest states are too close to rank with confidence.", "The band gap is indirect, from K to A. Both edges of the gap belong to the majority spin. The least direct gap within one spin lies at a point near k = (0, 0, 0.39). r²SCAN puts the filled 5f levels of plutonium too high and the empty ones too low, so the real gap may be much wider than r²SCAN's, as it was by 1.5 to 2 eV in our tests of three dioxides. Here k is in the reciprocal axes of the conventional cell."]}, "run_times": {"relaxation_and_ground_state": ["r²SCAN single point, 9 runs (spin-polarised): from 10 s (8 atoms, 144 k-points) to 31 s (8 atoms, 486 k-points) on 4 vCPUs (AMD EPYC), summing to 2.3 min.", "r²SCAN single point, 2 runs (spin-polarised): 13 s (16 atoms, 243 k-points) and 18 s (32 atoms, 48 k-points, light settings) on 16 vCPUs (AMD EPYC).", "r²SCAN relaxation (8 atoms, 144 k-points, spin-polarised, 5 steps): 38 s on 4 vCPUs (AMD EPYC).", "r²SCAN single point with band energies, 3 runs (8 atoms, spin-polarised): from 12 s (75 k-points, bands at 16 k-points) to 40 s (486 k-points, bands at 65 k-points) on 4 vCPUs (AMD EPYC), summing to 82 s.", "r²SCAN+SOC single point with band energies (8 atoms, 75 k-points, bands at 16 k-points): 40 s on 4 vCPUs (AMD EPYC).", "r²SCAN+SOC single point with band energies (8 atoms, 75 k-points, with a search for the band edges over many further k-points): 32 s on 16 vCPUs (AMD EPYC).", "Together these used 37 vCPU-minutes."]}}